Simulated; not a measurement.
{"formula": "CoIr7", "space_group": "Fm-3m", "property": "pair of antisites", "of": {"defect": "Co and Ir on each other's sites", "charge": 0}, "method": {"name": "r²SCAN supercell, relaxed in a fixed cell", "program": "dft", "known_error": "It wasn't checked against measurement; in our tests larger cells changed it by up to 0.52 eV, and may change it by more where the two atoms aren't neighbours or leave their sites."}, "notes": ["Two nearby atoms of unlike elements, from among Co and Ir, were exchanged in a ferromagnetic supercell of 48 atoms that repeats every 9.4 Å, and all atoms were relaxed in the fixed cell.", "An element's sites are numbered in the order in which the structure lists them.", "The values leave out spin–orbit coupling.", "The remaining notes are on the crystal's structure and ground state.", "r²SCAN puts the magnetic metals Cr, Fe and Co too low in energy beside many of their compounds, so one that has been made can seem unstable, most of all where that element is among its competing phases.", "r²SCAN can give a metal moments that are too large, or that the real one lacks, and can choose the wrong order."], "caution": "The crystal's structure or ground state is in some doubt; see the notes after the results.", "structure": {"cell": {"a": 7.643}, "sites": [["Co", "4a", 0, 0, 0], ["Ir", "4b", 0.5, 0.5, 0.5], ["Ir", "24d", 0, 0.25, 0.25]], "relaxed_in": "r²SCAN", "starting_structure": "a calculated one from the Alexandria database"}, "values": {"energy_to_exchange_two_nearby_atoms_eV": 0.28}, "ground_state": {"method": "r²SCAN", "program": "dft", "energy_above_hull_meV_per_atom": 1, "magnetic_order": "ferromagnetic", "kind_of_order_is_decided_in_this_method": false}, "notes_on_the_results": {"notes": ["The cheapest pair is Co–Ir2 (2.70 Å), whose exchange takes 0.28 eV.", "The mean distance to the atoms that were nearest to each site goes from 2.70 to 2.71 Å with Ir on Co's site (1 Co and 11 Ir) and from 2.70 to 2.69 Å with Co on Ir2's site (11 Ir and 1 Co).", "The exchanged atoms' moments: Co +1.9 μB, against +2.3 on its own site. Each is counted in a sphere whose size follows the atom's shortest bond, so part of a change can come from that. It changes the crystal's net moment by −2.99 μB.", "The final run's finer k-points raised the swap's energy by 0.08 eV, which is included. A learned potential (PET-OMat) gave DFT its first guesses, and found no other low minimum by pushing the atoms around this pair, leaving aside any in which it goes back. Also relaxed: Co–Ir1 (3.82 Å), 0.24 eV higher. That comparison is only on the relaxation's coarser k-points.", "The remaining notes are on the crystal's structure and ground state.", "The magnetic order is undecided, since the lowest states are too close to rank with confidence."]}, "run_times": {"this_property": ["The learned potential PET-OMat, relaxations of a supercell with an antisite pair (48 atoms, 2 defect positions): 16 s on 16 vCPUs (AMD EPYC).", "r²SCAN relaxation in a fixed cell, 2 runs (48 atoms, 3×3×3 k-mesh, spin-polarised, 4 steps): 7 to 8 s each on one H100 GPU.", "r²SCAN relaxation in a fixed cell (48 atoms, 3×3×3 k-mesh, spin-polarised, 4 steps): 49 s on 16 vCPUs (AMD EPYC 9R45).", "r²SCAN single point, 5 runs (spin-polarised): from 24 s (8 atoms, 162 k-points) to 8.8 min (48 atoms, 3×3×3 k-mesh) on 4 vCPUs, summing to 20 min.", "r²SCAN single point (48 atoms, 3×3×3 k-mesh, spin-polarised): 6 s on one H100 GPU.", "r²SCAN single point, 3 runs (48 atoms, spin-polarised): from 97 s (3×3×3 k-mesh) to 11 min (6×6×6 k-mesh) on 16 vCPUs (Intel Xeon), summing to 15 min.", "Together these used 5.5 vCPU-hours and 20 s of an H100.", "Its runs, timed or not, include those on the perfect crystal."]}}